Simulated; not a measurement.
{"material": "amorphous Si₈₈H₁₂ at 2.144 g/cm³", "nominal_atomic_percent": {"H": 12.0, "Si": 88.0}, "how_its_cells_were_made": "Learned potentials (NEPs) cooled 6 melts of about 109 atoms (starting temperature 2100 to 2400 K) at 4.5 to 21 K/ps, at the stated density. Of several coolings of each, the amorphous one of lowest energy was annealed by the learned potential PET-MAD. The amorphous ones were 6 from NEP89. VASP, in r²SCAN+rVV10 without spin, then relaxed each glass's atoms at 0 K. Springs hindered gas molecules from forming while it was hot. The density is an input. So fast a quench leaves far more dangling bonds than a real film has, and the composition may really crystallise or unmix.", "cells": 6, "density": {"method": "It's an input.", "g_per_cm3": 2.14}, "pressure": {"method": "The static pressure at that density, in r²SCAN+rVV10 by our DFT code.", "known_error": "It was within 1.5 GPa of VASP's in 19 films. It depends on the quench, and isn't a prediction of a deposited film's stress.", "gpa": 0.5}, "thermal_conductivity": {"method": "Calculated by the harmonic theory of Allen and Feldman, in r²SCAN+rVV10 without spin, by our plane-wave PAW DFT code. That relaxed each cell's atoms again at its volume, to 0.003 eV/Å, and found its force constants by perturbation theory, at 500 eV and the k-point (¼, ¼, ¼). They were interpolated to 4×4×4 wavevectors, with the long-ranged forces of the Born charges. Those forces are left out in cells 1, 3, 5 and 6, where the filled and empty levels at that k-point, which may be a defect's, lie within 0.5 eV, and the levels there are smeared by 0.05 eV. A mode's diffusivity sums its couplings to the others by the heat flux, and we gave that sum's delta function a Gaussian's standard deviation of 1.1 meV, which is four spacings of the lower half of the modes. The modes have Bose–Einstein statistics, and the structure is frozen at every temperature. Anharmonicity, the long free paths of sound waves, any electrons' heat and a film's interfaces are left out.", "known_error": "It failed its check, and can read far too low. For 17 films of silicon nitride, silicon and carbon at room temperature, it gave a median 0.7 of the measured value, and 0.4 to 1.0 for eight in ten. It told them apart no better than one constant does. Hydrogenated silicon came out at a third of the measured value, and a bulk diamond-like carbon at under a tenth. Three carbon films read 0.8 to 1.5 at room temperature, and 0.4 to 0.9 at 100 K.", "numerical_tests": "In tests on ten networks' cells, more k-points moved the value at 300 K by 1% or less, and the Born charges' forces by up to 3%. Twice the atoms raised silicon's by 11%. VASP's force constants, with our own sum, agreed within about 1% in one cell.", "cautions": ["Some of these results are doubtful; see the notes after them."], "at_300_k_w_per_m_k": 0.615, "its_standard_error_over_the_cells": 0.02, "by_cell_at_300_k_w_per_m_k": {"1": 0.56, "2": 0.578, "3": 0.668, "4": 0.669, "5": 0.617, "6": 0.596}, "thermal_diffusivity_at_300_k_mm2_per_s": 0.377, "by_temperature_w_per_m_k": {"100 K": 0.376, "150 K": 0.488, "200 K": 0.552, "250 K": 0.591, "300 K": 0.615, "400 K": 0.641, "500 K": 0.655, "600 K": 0.662}, "notes_on_the_results": {"cautions": ["In every cell, halving or doubling the Gaussian changes the value at 100 K by 10 to 14%."]}}, "minimum_thermal_conductivity": {"method": "Cahill and Pohl's formula, for comparison, with the speeds of sound from Voigt's averages of VASP's r²SCAN+rVV10 elastic constants. For those a learned potential proposed how the ions follow a strain.", "known_error": "For 17 films, the value at 300 K was a median 0.75 of the measured one, and 0.55 to 1.5 for eight in ten. It told them apart no better than one constant does.", "longitudinal_and_transverse_speeds_km_per_s": [7.15, 4.19], "at_300_k_w_per_m_k": 1.0, "at_high_temperature_w_per_m_k": 1.2}, "thermodynamics": {"method": "Our harmonic sums over the same r²SCAN+rVV10 modes of our DFT code, at constant volume.", "known_error": "They weren't checked against measurements. They leave out anharmonicity, expansion, the glass transition and the configurational entropy.", "heat_capacity_j_per_g_k": {"100 K": 0.304, "150 K": 0.474, "200 K": 0.605, "250 K": 0.697, "300 K": 0.761, "400 K": 0.839, "500 K": 0.882, "600 K": 0.91}, "vibrational_entropy_at_300_k_j_per_k_and_mole_of_atoms": 19.1, "zero_point_energy_mev_per_atom": 75.6}, "vibrations": {"method": "Our sums over the same harmonic r²SCAN+rVV10 modes and Allen–Feldman diffusivities of our DFT code, with the cells pooled. A participation ratio is 1 where all atoms share a mode's energy equally.", "known_error": "They weren't checked against measurements. In four cells of various glasses, VASP's wavenumbers agreed within about 5 cm⁻¹ (root mean square). So small a cell describes the lowest band poorly, and overstates a localised mode's participation ratio.", "columns": ["per cent of the modes", "their mean diffusivity in mm²/s", "per cent of the conductivity at 300 K", "their mean participation ratio at Γ", "per cent of the infrared intensity at Γ, by the Born charges of cells 2 and 4"], "by_wavenumber_per_cm": {"0 to 100": [4.8, 1.247, 20.9, 0.44, 0.8], "100 to 200": [26.1, 0.499, 43.7, 0.52, 3.9], "200 to 300": [9.7, 0.533, 16.0, 0.39, 4.1], "300 to 400": [15.3, 0.282, 12.1, 0.41, 4.4], "400 to 500": [24.9, 0.111, 6.7, 0.33, 4.9], "500 to 600": [9.9, 0.031, 0.6, 0.12, 9.5], "600 to 700": [4.3, 0.014, 0.1, 0.03, 25.2], "700 to 800": [0.8, 0.005, 0.0, 0.02, 7.0], "800 to 900": [0.2, 0.0, 0.0, 0.01, 0.0], "900 to 1000": [0.1, 0.0, 0.0, 0.01, 0.0], "1000 to 1100": [0.1, 0.0, 0.0, 0.01, 0.0], "1500 to 1600": [0.1, 0.0, 0.0, 0.01, 0.0], "1600 to 1700": [0.1, 0.045, 0.0, 0.01, 21.5], "2000 to 2100": [0.6, 0.0, 0.0, 0.01, 6.4], "2100 to 2200": [2.8, 0.003, 0.0, 0.01, 12.3], "2200 to 2300": [0.4, 0.002, 0.0, 0.01, 0.0]}}, "run_times": ["r²SCAN+rVV10 relaxation, perturbation theory and Allen–Feldman sums in our DFT code, 4 runs (105 to 112 atoms): 1,398 to 1,795 s each on 16 vCPUs (AMD EPYC).", "r²SCAN+rVV10 relaxation, perturbation theory with a field and Allen–Feldman sums in our DFT code, 2 runs (106 atoms): 1,902 to 2,080 s each on 16 vCPUs (AMD EPYC)."]}